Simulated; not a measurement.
{"formula": "AgZn5Al6", "space_group": "Cmmm", "property": "optical response and colour of a metal", "method": {"name": "r²SCAN", "program": "dft", "known_error": "In our tests on 21 metals, its reflectance near 633 nm missed the measured one by 4 percentage points in the median, but by 19 to 28 in copper, TiN and AuAl₂, and in an earlier test by 38 in VN."}, "notes": ["The spectrum is that of independent particles, without local fields or spin–orbit coupling. The free electrons' damping isn't calculated, but taken as 0.1 eV. The transitions between bands are smeared by 0.1 eV, and their lifetimes, which would smooth peaks and dips, are left out.", "A reflectance is a flat surface's at normal incidence, and the colour is that of its mirror reflection in daylight. They and ε are means over polarisations. The film is free-standing and has that mean ε, and the sunlight is AM1.5G. The sphere is far smaller than the wavelength, and a value for a range is a mean over photon energy. The dip is the lowest clear local minimum from 390 to 750 nm, and its place is only rough.", "The lowest plasmon is taken as the first energy at which ε₁ rises through zero with an ε₂ under 2, or under 5 if that zero is sharp. The strongest peak of energy loss can lie far higher. Over 8 eV ε₁ often grazes zero, so the plasmon can be many eV wide, and another zero could have counted. Its energy hasn't been tested against measurement."], "values": {"unscreened_plasma_energy_of_free_electrons_eV": 10.04, "least_unscreened_plasma_energy_over_polarisations_eV": 9.61, "polarisation_of_plasmon_and_onset": "along a", "lowest_plasmon_eV": 14.51, "interband_onset_eV": null, "reflectance_percent": {"450 nm": 83, "550 nm": 75, "633 nm": 78, "650 nm": 80}, "permittivity_at_633_nm": {"ε1": -21, "ε2": 20}, "dip_in_reflectance": {"wavelength_nm": 570, "reflectance_percent": 74}, "interband_ε2": {"0.5 eV": 155, "0.75 eV": 47, "1 eV": 23, "1.25 eV": 13, "1.5 eV": 10, "2 eV": 20, "3 eV": 11, "5 eV": 1.6}, "plasmonic_quality_−ε1/ε2_at_633_nm": 1.1, "colour_CIELAB": {"L*": 90, "a*": 2, "b*": -5, "C*": 5}, "sunlight_absorbed_by_an_opaque_piece_percent": 13, "daylight_through_a_10_nm_film_percent": 13, "width_of_hyperbolic_range_eV": 0.0, "absorption_of_a_small_sphere_in_water_um2_per_um3": {"400 to 700 nm": 6.0, "700 to 1350 nm": 0.83}, "mean_interband_ε2_from_800_to_2500_nm": 36}, "structure": {"cell": {"a": 3.98, "b": 11.969, "c": 7.845}, "sites": [["Ag", "2a", 0, 0, 0], ["Zn", "2d", 0, 0, 0.5], ["Zn", "4i", 0, 0.3313, 0], ["Zn", "4j", 0, 0.3338, 0.5], ["Al", "4l", 0, 0.5, 0.2538], ["Al", "8n", 0, 0.1677, 0.2501]], "relaxed_in": "r²SCAN", "starting_structure": "a calculated one from the Alexandria database"}, "ground_state": {"method": "r²SCAN", "program": "dft", "energy_above_hull_meV_per_atom": 63, "magnetic_order": "none"}, "notes_on_the_results": {"notes": ["The free electrons' plasma energy is 10.04 eV (10.7 along a, 9.8 along b and 9.6 along c). The plasmon is given for light polarised along a, where the crystal conducts best. With the transitions between bands, the lowest plasmon lies at 14.51 eV, where that polarisation's ε₁ rises through zero and ε₂, with the free electrons' part, is 0.51.", "Up to 8 eV, the mean ε₂ of the transitions between bands has a local peak of 25 at 2.3 eV. For light polarised along a, the ε₂ of the transitions between bands is already over 1 at 0.3 eV, the lowest energy that is looked at, so no onset is given. A clear window, in which it stays under 1 just above the plasmon, is looked for only where the plasmon lies under 5 eV.", "At 633 nm, by axis, ε is −20 + 25i along a, −20 + 24i along b and −24 + 9.9i along c. Depending on the polarisation, it reflects 74% along a, 74% along b and 86% along c, a contrast of 12 points.", "The absorption of a small sphere of it in water has no strong, clear peak between 0.5 and 5 eV, but rises to 50 μm² per μm³ by 5 eV. The sphere's plasmon needs ε₁ near −3.5 and a small ε₂.", "The remaining notes are on the crystal's structure and ground state.", "The crystal's relaxation began in space group C2/m with 12 atoms in the primitive cell, and ended within 0.03 Å of the higher symmetry of space group Cmmm."]}, "run_times": {"this_property": ["r²SCAN single point with independent-particle optics (12 atoms, 324 k-points, 110 bands, k·p interpolation between the k-points): 2.0 min on 4 vCPUs (AMD EPYC)."]}}